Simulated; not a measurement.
{"title": "The residual resistivity of WC (WC type) with H on sites of C, 5.9 for each 100 of all its sites, which is 12% of its C sites", "composition, at.%": {"W": 50.0, "C": 44.1, "H": 5.9}, "the perfect crystal": "WC (WC type), P-6m2 (187)", "series": ["The residual resistivity of WC (WC type) with H on sites of C", "The residual resistivity of WC (WC type) with defects, about 6 for each 100 of all the crystal's sites", "The residual resistivity of carbides with H on sites of C, about 6 for each 100 of all the crystal's sites"], "method": "The Kubo–Greenwood formula, summed by our own script on the levels and velocities of plane-wave PAW DFT in VASP 6.6.1, in r²SCAN, PBEsol and LDA, all on structures that PBEsol relaxed at 520 eV on 2×2×2 k-points. Each method has one self-consistent run on each cell, on 8 other inequivalent k-points, at 400 eV, with a Gaussian smearing of 0.1 eV and the PBE PAW datasets H, C and W. The runs have no spin, and no moments were tried. A periodic cell conducts perfectly by itself, so each one's conductivity, as a mean over directions, was summed with an added scattering rate η of 0.1 to 0.5 eV (a Lorentzian's half width), and fitted to 1/(ρ + aη) + cη. The result is the cells' mean ρ, and the extrapolation is our own. The atoms are at rest, so it leaves out phonons, as well as grain boundaries, surfaces, spin–orbit coupling and localisation beyond the cell.", "structures found by": "Three supercells of different shapes each had 102 W and 102 C sites. In each, 12 random C atoms were replaced by H. Each cell was shaken and relaxed on the learned potential PET-MAD, and PBEsol then relaxed its atoms and its cell. The disorder is frozen in, and wasn't annealed. We didn't calculate whether the crystal would hold so much, or would hold it in this form, so a real film may instead have other defects, clusters or a second phase.", "our tests": "We compared about 680 of our results with about 3 defects for each 100 sites, in PBEsol, with the dilute limit by another method and program, which they needn't match exactly. In hosts with ample carriers, about 530 defects with no spin gave a median of 0.99 times that limit, with four fifths between 0.78 and 1.22 times, and all between 0.3 and 2.5. Another 70 weak scatterers, whose limit is under 5 µΩ·cm, gave 0.8 to 2.3 times, and 34 that were run with spin 0.2 to 1.9. In semimetals and other hosts with few carriers, 46 gave 0.1 to 3.3 times. That leaves out the cases that we call unresolved and ten whose guests lay in another place, and no larger amount was compared. The functionals share these errors, so their spread is no bound on them.", "lab check": "This method narrowly passed its lab check on crystals. r²SCAN (or PBEsol, for three with moments) was off by a factor of 1.32 on average, where our limit for passing is 1.35, against the measured residual resistivities of 21 crystals with 2 to 26% of vacancies or solutes. It gave 0.6 to 1.3 times the measured value, but 3.5 times for one nitride whose perfect crystal is unstable. It put in the right order all ten pairs that differ only in amount, and whose measured values differ by over 20%. None had interstitials or exchanged atoms, and none was of NiAl, TiN, Ru, Mo, Rh or Ir.", "doubts": ["Some of these results are doubtful; see the notes after them."], "results": {"r²SCAN": {"the residual resistivity, in µΩ·cm": 112, "the same from each cell alone, µΩ·cm": [96.2, 125, 113], "the same from η of 0.2 to 0.6 eV, µΩ·cm": 144, "the same for the perfect crystal, which should give zero, µΩ·cm": 1.4, "states at the Fermi level, per eV and atom": 0.25, "the perfect crystal's states there": 0.12}, "PBEsol": {"the residual resistivity, in µΩ·cm": 115, "the same from each cell alone, µΩ·cm": [95.0, 126, 122], "the same from η of 0.2 to 0.6 eV, µΩ·cm": 144, "the same for the perfect crystal, which should give zero, µΩ·cm": 1.1, "states at the Fermi level, per eV and atom": 0.27, "the perfect crystal's states there": 0.15}, "LDA": {"the residual resistivity, in µΩ·cm": 111, "the same from each cell alone, µΩ·cm": [95.0, 122, 116], "the same from η of 0.2 to 0.6 eV, µΩ·cm": 140, "the same for the perfect crystal, which should give zero, µΩ·cm": 0.9, "states at the Fermi level, per eV and atom": 0.27, "the perfect crystal's states there": 0.16}}, "the methods' range, as % of their mean": 4, "the resistivity over the number of defects for each 100 of all the sites, µΩ·cm": {"r²SCAN": 19, "PBEsol": 20, "LDA": 19}, "each element's rough share of the states at the Fermi level within the atoms' spheres, in r²SCAN, %": {"W": 94, "C": 5, "H": 0}, "the relaxed cells, in PBEsol": {"density, g/cm³": 15.8, "the perfect crystal's density, g/cm³": 15.8, "swelling over the perfect crystal with as many sites, % by volume (unsure by 0.5 points or more)": -0.3, "the largest principal strain of any cell against the perfect crystal, at equal volumes, % (unsure by up to 2 points)": 0.6, "rms move of the atoms from their sites, Å": 0.11, "shortest and typical distance from an atom of the first element to the nearest of the second, Å": {"H–H": [1.86, 2.99], "H–C": [2.34, 2.65], "H–W": [1.84, 2.03], "C–C": [2.79, 2.83], "C–W": [2.13, 2.17], "W–W": [2.65, 2.82]}}, "the first cell": {"vectors, Å": [[8.666, 0.007, -8.515], [5.766, 9.984, 5.657], [7.224, -7.519, 8.524]], "atoms, Å": [["H", 4.64, -0.8, 4.3], ["H", 4.19, 4.16, 4.3], ["H", 10.4, -0.57, -1.86], ["H", 7.26, 3.91, 1.46], ["H", 14.16, 6.66, -1.56], ["H", 11.61, 1.92, -1.41], ["H", 10.04, 4.06, 4.26], ["H", 10.25, 4.12, 7.2], ["H", 11.81, -3.44, -4.37], ["H", 7.11, 9.28, 4.14], ["H", 5.78, -3.24, 1.55], ["H", 9.89, -0.74, -4.27], ["C", 15.88, -5.86, 1.42], ["C", 14.43, -3.34, -1.39], ["C", 10.1, -5.88, 7.09], ["C", 2.91, 1.69, 1.36], ["C", 11.6, 1.66, -4.32], ["C", 8.65, -3.35, 4.28], ["C", 8.66, -3.36, 7.1], ["C", 17.33, -3.35, 1.41], ["C", 7.21, -0.85, 1.43], ["C", 7.21, -0.83, 4.28], ["C", 7.22, -0.85, 7.11], ["C", 13.0, -5.86, 4.26], ["C", 5.79, 1.65, -1.43], ["C", 5.8, 1.66, 1.4], ["C", 5.78, 1.66, 4.26], ["C", 14.44, 1.67, -1.42], ["C", 4.37, 4.17, 1.4], ["C", 18.77, -0.89, 4.24], ["C", 11.54, -3.36, 1.45], ["C", 11.55, -3.35, 4.26], ["C", 11.55, -3.35, 7.08], ["C", 10.11, -0.86, 1.41], ["C", 10.1, -0.84, 4.26], ["C", 10.1, -0.85, 7.09], ["C", 10.11, -0.87, 9.93], ["C", 8.68, 1.64, -4.27], ["C", 8.7, 1.63, -1.43], ["C", 8.65, 1.65, 1.41], ["C", 8.68, 1.67, 4.26], ["C", 8.67, 1.68, 7.1], ["C", 17.32, 1.65, 1.42], ["C", 7.22, 4.15, -1.43], ["C", 7.21, 4.16, 4.24], ["C", 7.23, 4.2, 7.1], ["C", 13.02, -0.89, 9.92], ["C", 5.78, 6.66, 4.26], ["C", 14.43, -3.35, 1.43], ["C", 14.45, -3.36, 4.26], ["C", 12.96, -0.84, -1.45], ["C", 12.97, -0.84, 1.4], ["C", 12.99, -0.85, 4.25], ["C", 12.99, -0.86, 7.09], ["C", 11.55, 1.64, 1.38], ["C", 11.52, 1.66, 4.24], ["C", 11.53, 1.65, 7.09], ["C", 11.53, 1.63, 9.92], ["C", 20.22, 1.65, 4.24], ["C", 10.13, 4.15, -4.27], ["C", 10.12, 4.13, -1.44], ["C", 10.08, 4.16, 1.41], ["C", 10.09, 4.17, 9.93], ["C", 15.89, -0.87, 7.09], ["C", 8.64, 6.63, 1.4], ["C", 8.62, 6.68, 4.26], ["C", 8.63, 6.67, 7.13], ["C", 1.43, -0.86, 1.44], ["C", 15.87, -0.85, 1.41], ["C", 15.88, -0.86, 4.25], ["C", 14.44, 1.66, 1.41], ["C", 14.42, 1.65, 4.25], ["C", 14.42, 1.64, 7.08], ["C", 14.42, 1.63, 9.92], ["C", 13.03, 4.16, -1.43], ["C", 13.01, 4.16, 1.41], ["C", 12.96, 4.15, 4.24], ["C", 12.93, 4.16, 7.09], ["C", 12.97, 4.14, 9.93], ["C", 7.22, -5.87, 7.1], ["C", 11.57, 6.66, -1.42], ["C", 11.56, 6.66, 1.4], ["C", 11.51, 6.6, 4.27], ["C", 5.74, -3.31, 4.29], ["C", 10.1, 9.15, 1.4], ["C", 4.3, -0.84, -1.42], ["C", 4.35, -0.83, 1.4], ["C", 17.32, 1.64, 4.25], ["C", 17.32, 1.63, 7.09], ["C", 15.89, 4.18, 1.43], ["C", 15.86, 4.14, 4.26], ["C", 15.86, 4.13, 7.09], ["C", 10.11, -5.85, 4.26], ["C", 14.5, 6.69, 1.45], ["C", 8.63, -3.34, -1.35], ["C", 8.61, -3.36, 1.45], ["C", 12.98, 9.13, -1.43], ["C", 7.24, -0.83, -4.24], ["C", 7.23, -0.85, -1.4], ["C", 18.75, 4.14, 4.26], ["C", 12.99, -5.86, 1.43], ["C", 11.52, -3.35, -1.37], ["W", 14.42, 9.97, -2.84], ["W", 5.76, -5.01, 5.7], ["W", 4.33, -2.46, 2.86], ["W", 15.88, 2.46, 11.3], ["W", 2.87, -0.02, 0.0], ["W", 2.9, 0.05, 2.72], ["W", 8.64, -5.01, 2.85], ["W", 8.66, -5.03, 5.69], ["W", 8.66, -5.03, 8.5], ["W", 7.19, -2.53, 0.02], ["W", 7.2, -2.49, 2.9], ["W", 7.21, -2.51, 5.7], ["W", 11.54, 9.98, -0.02], ["W", 5.78, -0.01, -2.84], ["W", 5.78, -0.02, -0.02], ["W", 5.78, 0.0, 2.82], ["W", 5.79, 0.01, 5.71], ["W", 4.34, 2.5, -0.04], ["W", 4.37, 2.49, 2.78], ["W", 10.12, -2.53, 11.32], ["W", 11.54, -5.02, 0.03], ["W", 11.55, -5.02, 2.85], ["W", 11.55, -5.03, 5.67], ["W", 10.05, -2.45, -2.67], ["W", 10.08, -2.55, 0.08], ["W", 10.1, -2.52, 2.86], ["W", 10.1, -2.52, 5.68], ["W", 10.11, -2.53, 8.51], ["W", 8.66, 0.0, -5.69], ["W", 8.68, -0.02, -2.83], ["W", 8.66, -0.03, 0.03], ["W", 8.67, -0.01, 2.85], ["W", 8.67, -0.01, 5.68], ["W", 8.66, -0.01, 8.51], ["W", 7.23, 2.48, -2.85], ["W", 7.23, 2.48, -0.04], ["W", 7.23, 2.48, 2.86], ["W", 7.24, 2.51, 5.68], ["W", 13.0, -2.52, 8.48], ["W", 5.8, 5.0, 2.82], ["W", 5.78, 4.99, 5.67], ["W", 14.44, -5.02, 0.02], ["W", 14.44, -5.02, 2.84], ["W", 12.96, -2.57, -2.77], ["W", 12.98, -2.51, 0.02], ["W", 12.99, -2.52, 2.84], ["W", 13.0, -2.53, 5.67], ["W", 11.69, -0.2, -3.17], ["W", 11.54, -0.03, -0.03], ["W", 11.54, -0.01, 2.83], ["W", 11.55, -0.02, 5.67], ["W", 11.55, -0.03, 8.5], ["W", 11.56, -0.04, 11.34], ["W", 10.13, 2.5, -5.71], ["W", 10.15, 2.45, -2.89], ["W", 10.09, 2.48, 0.01], ["W", 10.1, 2.48, 2.8], ["W", 10.12, 2.49, 5.67], ["W", 10.1, 2.49, 8.54], ["W", 8.67, 4.98, -2.86], ["W", 8.67, 4.99, -0.04], ["W", 8.65, 5.0, 2.83], ["W", 8.62, 5.04, 5.68], ["W", 8.66, 5.02, 8.52], ["W", 7.21, 7.48, 2.8], ["W", 7.19, 7.46, 5.73], ["W", 15.88, -2.51, 0.01], ["W", 15.89, -2.52, 2.84], ["W", 14.42, -0.01, 0.0], ["W", 14.43, -0.02, 2.83], ["W", 14.44, -0.03, 5.66], ["W", 14.44, -0.04, 8.5], ["W", 13.01, 2.48, -2.84], ["W", 13.01, 2.5, 0.0], ["W", 12.98, 2.49, 2.83], ["W", 12.98, 2.48, 5.67], ["W", 12.98, 2.47, 8.5], ["W", 12.97, 2.47, 11.32], ["W", 11.56, 4.98, -2.82], ["W", 11.57, 4.98, -0.01], ["W", 11.55, 4.99, 2.8], ["W", 11.45, 4.88, 5.65], ["W", 11.56, 5.01, 8.54], ["W", 10.11, 7.48, -0.03], ["W", 10.09, 7.48, 2.82], ["W", 10.07, 7.47, 5.65], ["W", 17.32, -0.02, 2.83], ["W", 17.33, -0.03, 5.67], ["W", 15.89, 2.51, 0.01], ["W", 15.87, 2.48, 2.84], ["W", 15.87, 2.47, 5.67], ["W", 15.87, 2.46, 8.5], ["W", 14.47, 5.03, 0.03], ["W", 14.44, 5.0, 2.85], ["W", 14.4, 4.97, 5.69], ["W", 12.97, 7.49, -2.89], ["W", 13.02, 7.49, 0.01], ["W", 12.99, 7.48, 2.85], ["W", 18.76, 2.48, 2.84], ["W", 18.76, 2.46, 5.67], ["W", 17.3, 4.99, 2.87], ["W", 16.0, 7.57, 0.13]]}, "notes_on_the_results": {"doubts": ["In r²SCAN, PBEsol and LDA a higher range of η moves the value by over 20%."]}, "run_times": ["relaxations with the learned potential PET-MAD, and not DFT, 4 runs (204 atoms): 20 to 102 s each on 4 vCPUs (Intel Xeon).", "PBEsol relaxation, in VASP, 10 runs (204 atoms): 679 to 3,497 s each on 32 vCPUs (AMD EPYC, Intel Xeon).", "r²SCAN single point with optical matrix elements, in VASP, 6 runs (204 atoms): 1,204 to 2,061 s each on 32 vCPUs (AMD EPYC).", "PBEsol single point with optical matrix elements, in VASP, 6 runs (204 atoms): 882 to 1,366 s each on 32 vCPUs (AMD EPYC).", "LDA single point with optical matrix elements, in VASP, 6 runs (204 atoms): 912 to 1,334 s each on 32 vCPUs (AMD EPYC, Intel Xeon)."]}